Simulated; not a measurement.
{"what": "The least recoil energy that knocks Br off a surface, as in sputtering and in the ion step of plasma atomic layer etching", "surface": "bare Mo(110), then modified (added Br: 6 in the cell, or 7.2 per nm²)", "kick": "It's given to the Br atom, along the outward normal.", "series": "Other records change the material, its ending, the modifier, its coverage, the kicked atoms or the angle.", "method": "Born–Oppenheimer molecular dynamics in plane-wave PAW DFT, with r²SCAN in VASP, a cutoff of 400 eV and no dipole correction. It has a shifted 2×2 mesh, Gaussian smearing of 0.2 eV, whose free energy it follows, and the PAW files Br and Mo.", "search": "The kicked atoms are given one common velocity, and the rest start still, at 0 K. Velocity Verlet moves them on VASP's forces, with no thermostat and a time step that keeps each move under about 0.1 Å. As bonds stretch, the electrons are solved again from spin-polarised starts, and a lower state is taken. A trial near the threshold then goes back to about where that state became the lower. The energy that it still gains is added to the outward motion of the kicked atoms and their ligands. A trial ends once the leading atom has turned back, or has come clear, with whatever it carries, by 2.5 Å more than the covalent radii's sum and at least 4 Å, or by 0.8 Å less once it's over the whole slab and pulled by under 0.2 eV/Å. One that does neither in 1.6 ps or 700 steps, or that nears the slab's next image, counts as not leaving. One that is clear counts as leaving if it has energy to spare. That is its kinetic energy along the normal, less the binding that remains and the numerical drift of the total energy, of which a hot molecule, or one with atoms that weren't kicked, is charged only its rise's share. The binding comes from the slab and the fragment calculated apart, each neutral and as it stands. Kicks are tried until one that takes it off and one that doesn't lie within 6%. That assumes that a stronger kick never does less, which can fail where the atom runs into others or can take them with it. Where that seemed likely, a weaker kick was tried too.", "limits": "This is one site and one direction, and counts only the first flight. What leaves is taken to be neutral, and the electrons stay in their lowest state that was found. Their total spin is free to change, which a real flight may be too quick for, and would then cost more. There are no vibrations, which would spread the threshold, and no spin–orbit coupling, which would lower it for a heavy open-shell atom. It isn't the ion energy at which sputtering begins, since an ion passes on only part of its energy, and that has to be turned outwards.", "check_against_measurements": "Three thresholds in r²SCAN were checked against electron-beam damage. A threshold's largest part is the energy to free an atom, which was checked by 24 elements' cohesive energies, without zero-point or spin–orbit terms. In r²SCAN those are a mean of 0.36 eV (6%) off, and the differences between elements 0.51 eV (25%), of which 94% have the right sign. The three thresholds meet the marks that were set beforehand, but those differences miss theirs, of 20%, so a comparison between elemental solids is rough. Its bonds to other elements weren't checked.", "slab": "Mo₆₀Br₆, over 84 Å². The slab was cut from the bulk crystal, with 5 atomic layers. The lowest 2 are held at the bulk's places. The modified layer is the lowest, in r²SCAN+rVV10 in our DFT code, of those that learned potentials proposed after 11,353 trial structures. A plasma leaves a layer that is less ordered, and often thicker. Its lattice is r²SCAN+rVV10's, from our DFT code. Its free atoms were relaxed in r²SCAN in VASP, to a largest force of 0.03 eV/Å.", "threshold_in_r²SCAN": {"eV": 3.98, "between_eV": [3.775, 3.983], "found": "where the spare energy vanishes, by interpolation", "the_Br_leaves_just_above_it_as": "Br", "ratio_to_the_frozen_removal_energy": 1.07}, "doubts": ["Some of these results are doubtful; see the notes after them."], "the_kicked_atoms": {"about": "In r²SCAN, before the kick. Bonds are judged by distance, up to 1.25 times the covalent radii's sum, but none is counted between a compound's cations, and only one for an H on a non-metal. Bader's charges scatter by about 0.1 e between like atoms.", "kicked_mass_Da": 79.9, "depth_of_the_Br_under_the_highest_atom_Å": 0.0, "bonds_to_the_rest_Å": {"Br–Mo": [2.59, 2.78, 2.78]}, "Bader_charges_e": {"the_kicked_Br": -0.49, "mean_of_the_atoms_that_hold_it": {"Mo": 0.21}}}, "frozen_removal_energy": {"about": "The energy to take the kicked atoms far away with every atom frozen, theirs and the slab's, as single points on the r²SCAN structure. The slab and the free atoms are each neutral, and each the lowest that a few starting spins led to. The other methods start from r²SCAN's electronic states, and only rVV10 has long-range dispersion. Nothing relaxes, so it's more than a desorption energy.", "eV": {"r²SCAN": 3.74, "r²SCAN+rVV10": 4.0, "PBEsol": 4.01, "RPBE": 3.07}, "the_methods": "agree that it costs energy", "spread_eV": 0.94, "spread_%_of_r²SCAN's": 25.2, "moments_in_r²SCAN_μB": {"free Br": 1, "the slab that is left": 0.0}}, "trials_in_r²SCAN": [{"kick_eV": 3.775, "outcome": "Br comes clear, but would fall back", "after_fs": 199, "steps_calculated": 43, "highest_rise_Å": 3.47, "kinetic_energy_along_the_normal_eV": 0.47, "binding_that_remains_eV": 0.69, "spare_eV": -0.2, "gained_by_changes_of_spin_state_eV": 0.02, "drift_of_the_total_energy_%_of_the_kick": -0.4}, {"kick_eV": 3.983, "outcome": "Br leaves", "after_fs": 180, "steps_calculated": 41, "highest_rise_Å": 3.46, "kinetic_energy_along_the_normal_eV": 0.68, "binding_that_remains_eV": 0.7, "spare_eV": 0.0, "gained_by_changes_of_spin_state_eV": 0.01, "drift_of_the_total_energy_%_of_the_kick": -0.5}, {"kick_eV": 4.202, "outcome": "Br leaves", "after_fs": 164, "steps_calculated": 40, "highest_rise_Å": 3.44, "kinetic_energy_along_the_normal_eV": 0.92, "binding_that_remains_eV": 0.71, "spare_eV": 0.22, "gained_by_changes_of_spin_state_eV": 0.02, "drift_of_the_total_energy_%_of_the_kick": -0.3}, {"kick_eV": 5.535, "outcome": "Br leaves", "after_fs": 120, "steps_calculated": 39, "highest_rise_Å": 3.4, "kinetic_energy_along_the_normal_eV": 2.29, "binding_that_remains_eV": 0.73, "spare_eV": 1.58, "gained_by_changes_of_spin_state_eV": 0.02, "drift_of_the_total_energy_%_of_the_kick": -0.5}], "the_slowest_flight_that_left": {"about": "In r²SCAN, after the kick of 3.983 eV. The rise, the kinetic energy and the pull are along the normal, for the centre of mass of the kicked atoms with any ligands that hung on them, less any that have broken away. Their moment is that within the PAW spheres, which hold only part of it.", "columns": ["fs", "rise_Å", "kinetic_energy_eV", "the_cell's_potential_energy_eV", "pull_back_eV_per_Å", "moment_μB"], "rows": [[17.1, 0.52, 3.4, 0.56, 1.68, 0.0], [37.1, 1.05, 2.54, 1.35, 1.5, 0.0], [60.4, 1.58, 1.83, 1.95, 1.16, 0.0], [82.91, 2.02, 1.39, 2.37, 0.87, 0.0], [114.22, 2.55, 1.01, 2.78, 0.57, 0.0], [149.69, 3.07, 0.79, 2.98, 0.35, 0.27]], "hardest_pull_eV_per_Å": 1.7, "at_a_rise_of_Å": 0.6, "as_Br_comes_clear": {"angle_from_the_normal_deg": 12, "kinetic_energy_of_its_sideways_motion_eV": 0.03, "kinetic_energy_of_the_slab_eV": 0.27, "largest_move_of_an_atom_of_the_slab_Å": 0.31}}, "least_energy_of_a_particle_that_could_give_the_kick": {"about": "By the kinematics of one elastic head-on collision, from the r²SCAN threshold. They hold only for one direct hit from behind the atom, as by an electron that has crossed a thin foil, and aren't thresholds for a plasma's ions.", "an_ion_eV": {"He": 21.9, "Ne": 6.18, "Ar": 4.48, "Kr": 3.98, "Xe": 4.23}, "an_electron_keV": 129.0}, "tests_of_the_method": {"The frozen removal energy in r²SCAN on a shifted 4×4 mesh": {"eV": 3.73, "difference_eV": -0.01, "difference_%": -0.4}}, "structure": {"about": "In Å, with atoms counted from 0.", "cell": [[10.428, 0.0, 0.0], [-3.792, 8.044, 0.0], [0.0, 0.0, 25.0]], "symbols": ["Mo", "Mo", "Mo", "Mo", "Mo", "Mo", "Mo", "Mo", "Mo", "Mo", "Mo", "Mo", "Mo", "Mo", "Mo", "Mo", "Mo", "Mo", "Mo", "Mo", "Mo", "Mo", "Mo", "Mo", "Mo", "Mo", "Mo", "Mo", "Mo", "Mo", "Mo", "Mo", "Mo", "Mo", "Mo", "Mo", "Mo", "Mo", "Mo", "Mo", "Mo", "Mo", "Mo", "Mo", "Mo", "Mo", "Mo", "Mo", "Mo", "Mo", "Mo", "Mo", "Mo", "Mo", "Mo", "Mo", "Mo", "Mo", "Mo", "Mo", "Br", "Br", "Br", "Br", "Br", "Br"], "positions": [[-0.474, 4.692, 2.0], [0.0, 7.373, 2.0], [1.422, 0.67, 2.0], [1.896, 3.352, 2.0], [2.37, 6.033, 2.0], [4.266, 2.011, 2.0], [4.74, 4.692, 2.0], [5.214, 7.373, 2.0], [6.636, 0.67, 2.0], [7.11, 3.352, 2.0], [-2.844, 6.033, 2.0], [-0.948, 2.011, 2.0], [0.948, 5.362, 4.223], [5.214, 0.0, 4.223], [2.844, 1.341, 4.223], [3.318, 4.022, 4.223], [3.792, 6.703, 4.223], [5.688, 2.681, 4.223], [6.162, 5.362, 4.223], [0.0, 0.0, 4.223], [8.058, 1.341, 4.223], [-1.896, 4.022, 4.223], [-1.422, 6.703, 4.223], [0.474, 2.681, 4.223], [2.37, 6.028, 6.457], [6.636, 0.675, 6.431], [4.266, 2.006, 6.457], [4.74, 4.696, 6.431], [5.215, 7.37, 6.455], [7.111, 3.348, 6.455], [-2.844, 6.031, 6.441], [1.422, 0.678, 6.466], [-0.948, 2.009, 6.441], [-0.474, 4.7, 6.466], [-0.002, 7.37, 6.437], [1.894, 3.348, 6.437], [3.778, 6.734, 8.644], [8.057, 1.348, 8.687], [5.673, 2.712, 8.644], [6.161, 5.37, 8.687], [0.007, -0.008, 8.681], [-1.889, 4.014, 8.681], [-1.425, 6.704, 8.716], [2.85, 1.333, 8.677], [0.471, 2.683, 8.716], [0.954, 5.355, 8.677], [5.206, 0.003, 8.688], [3.31, 4.025, 8.688], [5.187, 7.37, 10.901], [-0.919, 1.962, 10.771], [7.083, 3.348, 10.901], [-2.815, 5.984, 10.772], [1.387, 0.731, 10.916], [-0.509, 4.753, 10.916], [0.02, 7.321, 10.779], [4.287, 2.034, 10.899], [1.916, 3.3, 10.779], [2.391, 6.056, 10.899], [6.602, 0.736, 10.739], [4.706, 4.758, 10.739], [6.896, 7.181, 12.975], [3.363, 7.615, 12.981], [1.445, 4.613, 12.976], [-1.635, 3.159, 12.975], [-0.451, 8.635, 12.976], [5.259, 3.593, 12.981]], "held_atoms": [0, 1, 2, 3, 4, 5, 6, 7, 8, 9, 10, 11, 12, 13, 14, 15, 16, 17, 18, 19, 20, 21, 22, 23], "kicked_atoms": [61], "direction_of_the_kick": [0, 0, 1], "moves_of_over_0.2_Å_by_the_end_of_the_trial_at_3.983_eV": {"Mo 58": [0.13, -0.26, 0.12], "Br 60": [-0.24, 0.09, 0.03], "Br 61": [-0.15, 0.32, 3.46], "Br 62": [0.06, 0.26, 0.03]}}, "notes_on_the_results": {"doubts": ["At 3.775 eV much binding remained where the trajectory stopped, 0.69 eV (18% of the kick). That usually means that the fragment still shares charge with the slab, which r²SCAN exaggerates. Any further loss to the slab is neglected.", "At 3.983 eV much binding remained where the trajectory stopped, 0.70 eV (18% of the kick). That usually means that the fragment still shares charge with the slab, which r²SCAN exaggerates. Any further loss to the slab is neglected."]}, "run_times": ["r²SCAN relaxation in VASP (66 atoms): 1,243 s on 32 vCPUs (Intel Xeon).", "single point in VASP (r²SCAN), 8 runs (65 to 66 atoms): 188 to 1,030 s each on 32 vCPUs (AMD EPYC, Intel Xeon).", "single points of a free atom or molecule in VASP, in several spin states (r²SCAN) (1 atoms): 54 s on 16 vCPUs (AMD EPYC).", "a leg of a r²SCAN trajectory in VASP, 7 runs (66 atoms): 2,522 to 5,280 s each on 32 vCPUs (AMD EPYC, Intel Xeon).", "single points in VASP (r²SCAN, r²SCAN+rVV10, PBEsol, RPBE), 2 runs (65 to 66 atoms): 428 to 539 s each on 32 vCPUs (AMD EPYC).", "single points of a free atom or molecule in VASP, in several spin states (r²SCAN, r²SCAN+rVV10, PBEsol, RPBE) (1 atoms): 83 s on 16 vCPUs (AMD EPYC).", "r²SCAN single point in VASP, with Bader's charges by critic2 (66 atoms): 323 s on 32 vCPUs (Intel Xeon)."]}